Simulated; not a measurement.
{"formula": "CaYCuS3", "space_group": "Cmcm", "property": "dielectric response", "method": {"name": "r²SCAN perturbation theory, at 0 K", "program": "dft", "known_error": "In our tests against measurements, in r²SCAN, electronic permittivities over 5, in transition metals' compounds, were typically 16% too high (12 crystals), and static ones under 20 in those compounds were 13% off (10, mostly measured at room temperature)."}, "notes": ["Our six compounds of Cu had electronic permittivities 15 to 38% too high.", "The indices and the reflectance, at normal incidence, hold well below the gap and above the vibrations, and the polarisability is by Clausius and Mossotti's relation. A single permittivity is a mean over directions, and the single index and the reflectance follow from the mean electronic permittivity. The principal indices are listed lowest first, and the birefringence is their spread.", "Tensors have x along a and y in the plane of a and b, and a Born tensor is that of the atom at its site's listed position, with a row for each direction of the field. An element's sites are numbered in the structure's order.", "The listed frequencies are harmonic, at Γ and transverse, with each degenerate set given once. Stability away from Γ wasn't calculated.", "The remaining notes are on the crystal's structure and ground state.", "r²SCAN puts Cu's and Ag's filled d levels too high, so such a compound's gap is typically 0.6 to 1.1 eV too narrow, and can close."], "caution": "Some of these results are doubtful; see the notes after them.", "values": {"static_permittivity": 15.5, "electronic_permittivity": 6.27, "ionic_permittivity": 9.25, "refractive_index": 2.5, "principal_refractive_indices": [2.399, 2.549, 2.56], "birefringence": 0.161, "reflectance_below_the_gap": 0.184, "electronic_polarisability_Å3_per_formula_unit": 18.8, "static_permittivity_tensor": [[14.8, 0, 0], [0, 12.7, 0], [0, 0, 19.1]], "electronic_permittivity_tensor": [[6.55, 0, 0], [0, 5.76, 0], [0, 0, 6.5]], "born_charges_e": [{"site": "Ca", "mean": 2.81, "tensor": [[2.75, 0, 0], [0, 3.32, 0], [0, 0, 2.36]]}, {"site": "Y", "mean": 3.73, "tensor": [[4.3, 0, 0], [0, 2.4, 0.29], [0, 0.52, 4.49]]}, {"site": "Cu", "mean": 0.26, "tensor": [[0.33, 0, 0], [0, 0.37, 0], [0, 0, 0.09]]}, {"site": "S1", "mean": -2.26, "tensor": [[-2.07, 0, 0], [0, -1.95, 0], [0, 0, -2.76]]}, {"site": "S2", "mean": -2.27, "tensor": [[-2.66, 0, 0], [0, -2.07, 0.34], [0, 0.52, -2.1]]}], "infrared_active_frequencies_cm-1": [72, 98, 117, 122, 139, 145, 168, 183, 207, 217, 244, 247, 254, 269, 285, 297], "permittivity_that_each_adds": [0.66, 0.04, 0.29, 1.21, 0.06, 0.2, 0.02, 1.23, 2.06, 2.54, 0.12, 0.0, 0.63, 0.07, 0.0, 0.12], "other_optical_frequencies_cm-1": [81, 85, 88, 95, 128, 130, 164, 208, 218, 225, 234, 242, 247, 276, 277, 294, 306], "highest_polar_longitudinal_frequency_cm-1": 334}, "structure": {"cell": {"a": 3.844, "b": 12.569, "c": 10.254}, "sites": [["Ca", "4c", 0, 0.246, 0.25], ["Y", "4a", 0, 0, 0], ["Cu", "4c", 0, 0.5231, 0.25], ["S", "4c", 0, 0.9144, 0.25], ["S", "8f", 0, 0.3599, 0.5764]], "relaxed_in": "r²SCAN", "starting_structure": "a calculated one, made by putting other elements into a structure from the Materials Project or the Crystallography Open Database and relaxing it with the learned potential PET-OMat"}, "ground_state": {"method": "r²SCAN", "program": "dft", "energy_above_hull_meV_per_atom": 0, "magnetic_order": "none"}, "notes_on_the_results": {"notes": ["The k-mesh may be coarse for the vibrations. It wasn't refined further, since a small error in their forces would change the static permittivity by under 4%.", "Of the 9.25 that the ions add to the mean permittivity, 2.54 comes from the vibration at 217 cm⁻¹ (kinetic energy 64% S, 25% Y and 11% Ca), 2.06 from that at 207 cm⁻¹ (62% S, 24% Y and 14% Cu) and 1.23 from that at 183 cm⁻¹ (78% Ca and 12% S). The lowest vibration that adds 0.1 or more is at 72 cm⁻¹ (42% Y, 36% Ca and 18% S), and adds 0.66. The polar vibrations' mean frequency, weighted by what each adds and taken over inverse squares, is 152 cm⁻¹.", "The lowest optical vibration's kinetic energy is 42% Y, 36% Ca and 18% S, and the highest one's 98% S.", "The structure's symmetry forbids piezoelectricity."]}, "run_times": {"this_property": ["r²SCAN DFPT Γ-point phonons, permittivity and Born charges with their ground state (12 atoms, 80 k-points, further k-points of its own for the field's response): 48 s on 16 vCPUs (AMD EPYC)."]}}